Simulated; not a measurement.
{"formula": "Ca2MgNi4As3", "space_group": "P-4m2", "property": "plasma frequency and Fermi velocity", "method": {"name": "r²SCAN", "program": "The DFT code and BoltzTraP2 26.3.1", "known_error": "In our tests on 28 metals, its plasma frequencies missed the measured ones by 13% in the median and were mostly too high, most of all in the magnets Fe and FeSn, at 1.7 and 2.6 times the measured."}, "notes": ["BoltzTraP2 interpolated the bands from 765 irreducible k-points. The sums over the Fermi surface are at 300 K, without spin–orbit coupling. The plasma frequency is Drude's, unscreened. All electrons are taken to have one mean free path λ, which isn't calculated. Correlations that make electrons heavier are left out."], "values": {"plasma_frequency_eV": 3.82, "rms_fermi_velocity_1e5_m_per_s": 4.07, "resistivity_times_mean_free_path_1e-16_ohm_m2": 14.2, "lowest_plasma_frequency_eV": 3.81, "highest_plasma_frequency_eV": 3.83, "resistivity_times_mean_free_path_along_best_axis_1e-16_ohm_m2": 13.4, "resistivity_times_mean_free_path_along_worst_axis_1e-16_ohm_m2": 16.3}, "structure": {"cell": {"a": 4.024, "c": 10.045}, "sites": [["Ca", "2g", 0, 0.5, 0.2615], ["Mg", "1a", 0, 0, 0], ["Ni", "1c", 0.5, 0.5, 0.5], ["Ni", "1d", 0, 0, 0.5], ["Ni", "2g", 0, 0.5, 0.8572], ["As", "1b", 0.5, 0.5, 0], ["As", "2g", 0, 0.5, 0.6286]], "relaxed_in": "r²SCAN", "starting_structure": "a calculated one from the Alexandria database"}, "ground_state": {"method": "r²SCAN", "program": "dft", "energy_above_hull_meV_per_atom": 94, "magnetic_order": "none"}, "notes_on_the_results": {"notes": ["The plasma frequency is 3.83 eV in the ab plane and 3.81 along c, with a root mean square of 3.82. On their own k-mesh, these sums have 0.55 states per eV and atom at the Fermi level.", "The resistivity times λ is 13.4 × 10⁻¹⁶ Ω m² in the ab plane and 16.3 along c, with a harmonic mean of 14.2."]}, "run_times": {"this_property": ["r²SCAN single point with band energies (10 atoms, 294 k-points, bands at 56 k-points): 29 s on 4 vCPUs (AMD EPYC).", "r²SCAN single point with band energies, 6 runs (10 atoms, 294 k-points): from 16 s (bands at 135 k-points) to 32 s (bands at 320 k-points) on 16 vCPUs (AMD EPYC), summing to 2.5 min.", "BoltzTraP2, band interpolation and Boltzmann transport, 4 runs (10 atoms, 7 bands): from 4 s (56 irreducible k-points) to 7 s (765 irreducible k-points) on 4 vCPUs (AMD EPYC), summing to 19 s.", "Together these used 43 vCPU-minutes."]}}